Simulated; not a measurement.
{"formula": "Nb3Pb", "space_group": "Pm-3n", "property": "relaxed structure and ground state", "method": {"name": "vdW-DF2", "program": "VASP 6.6.1", "in_general": "The crystal is relaxed with density functional theory in VASP, a plane-wave PAW code, using vdW-DF2, a nonlocal van der Waals functional, with spin. DFT starts from a learned potential's guess (PET-MAD or PET-OMat) where that lies near the starting structure, and from the starting structure too where the guess goes far. A few collinear magnetic orders are tried wherever a moment survives, and the relaxation keeps the starting symmetry unless such an order lowers it. All this is at 0 K, for perfectly ordered crystals, without zero-point energy, spin–orbit coupling or a Hubbard U. VASP gives the energies, forces and stresses, and our own optimiser moves the atoms and the cell, with the stress corrected for the finite cutoff."}, "structure": {"cell": {"a": 5.497}, "sites": [["Nb", "6c", 0.25, 0, 0.5], ["Pb", "2a", 0, 0, 0]], "relaxed_in": "vdW-DF2", "starting_structure": "a measured one from the Crystallography Open Database", "before_relaxation": {"space_group": "Pm-3n", "cell": {"a": 5.27}, "sites": [["Nb", "6c", 0.25, 0, 0.5], ["Pb", "2a", 0, 0, 0]]}}, "values": {"volume_Å3_per_atom": 20.77, "density_g_per_cm3": 9.71, "formation_energy_eV_per_atom": 0.265, "band_gap_eV": 0.0, "magnetic_order": "none"}, "measured": ["Measured at an unlisted temperature: a = 5.270 Å (Monatshefte für Chemie 94, 473, 1963; COD 1523834). The relaxed volume is 13.5% larger."], "notes_on_the_results": {"notes": ["Relaxed Nb₃Pb: space group Pm-3n, 8 atoms in the primitive cell, 20.77 Å³ per atom, 9.71 g/cm³", "Neighbours: Nb has 10 Nb (2 at 2.75 and 8 at 3.37 Å) and 4 Pb at 3.07 Å. Pb has 12 Nb at 3.07 Å [icosahedron].", "Formation energy: 0.265 eV per atom, from bcc Nb (space group Im-3m) and fcc Pb (space group Fm-3m).", "Magnetism: no moments. No lower state came from starting with parallel or opposed spins.", "Band gap (vdW-DF2): none, so it is a metal. The density of states at the Fermi level, averaged over about 0.1 eV, is 1.82 per eV per atom."]}, "run_times": {"this_calculation": ["VASP, vdW-DF2 single point, 6 runs (8 atoms): from 38 s (32 k-points, spin-polarised, light settings) to 2.0 min (7×7×7 k-mesh) on 16 vCPUs (AMD EPYC), summing to 7.5 min.", "VASP, vdW-DF2 single point, 3 runs (16 atoms, spin-polarised, light settings): from 1.9 min to 4.4 min (both of those: 64 k-points) on 32 vCPUs, summing to 10 min.", "The learned potential PET-OMat, finite-difference Hessian to precondition DFT's relaxation (8 atoms): 10 s on 4 vCPUs (AMD EPYC).", "VASP, vdW-DF2 relaxation (8 atoms, 128 k-points, 3 steps): 1.7 min on 16 vCPUs (AMD EPYC).", "VASP, vdW-DF2 single point with band energies (8 atoms, 256 k-points, bands at 48 k-points): 2.2 min on 16 vCPUs (AMD EPYC).", "Together these used 8.6 vCPU-hours."]}}